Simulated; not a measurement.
{"formula": "CaTiSiO5", "space_group": "C2/c", "property": "electric field gradients and quadrupole couplings", "method": {"name": "r²SCAN", "program": "dft", "known_error": "In our tests on 74 crystals, 83 quadrupole couplings of various elements lay typically 10% from the measured ones, and within 25% four times in five, though small ones can be far off."}, "notes": ["The gradients are for atoms at rest. Vzz is the tensor's principal value of largest size. A coupling is the size of eQVzz/h, for the isotope's tabulated quadrupole moment Q (Stone, IAEA, INDC(NDS)-0833, 2021). A site's number counts its element's sites in the structure's order.", "The remaining notes are on the crystal's structure and ground state.", "A measured crystal that otherwise matches it is reported with a distortion to a lower symmetry, which the calculated one lacks.", "In a wide-gap oxide of Ti, V, Nb, Ta, Mo or W, the gap in r²SCAN is typically 0 to 15% below the measured edge of absorption, by our tests."], "caution": "Some of these results are doubtful; see the notes after them.", "structure": {"cell": {"a": 6.574, "b": 8.698, "c": 7.038, "beta": 113.81}, "sites": [["Ca", "4e", 0, 0.3296, 0.25], ["Ti", "4a", 0, 0, 0], ["Si", "4e", 0, 0.681, 0.25], ["O", "4e", 0, 0.0702, 0.25], ["O", "8f", 0.1013, 0.2125, 0.6169], ["O", "8f", 0.1853, 0.4352, 0.9102]], "relaxed_in": "r²SCAN", "starting_structure": "a measured one from the Crystallography Open Database"}, "values": {"sites": {"Ca": {"Vzz_1e21_V_per_m2": 5.28, "asymmetry": 0.55, "isotope": "43Ca", "quadrupole_coupling_size_MHz": 5.21, "highest_NQR_line_MHz": 1.08}, "Ti": {"Vzz_1e21_V_per_m2": -8.92, "asymmetry": 0.33, "Vzz_axis": "towards a neighbouring O", "isotope": "49Ti", "quadrupole_coupling_size_MHz": 53.3, "highest_NQR_line_MHz": 11.3}, "Si": {"Vzz_1e21_V_per_m2": 0.71, "asymmetry": 0.97}, "O1": {"Vzz_1e21_V_per_m2": -0.8, "asymmetry": 0.24, "isotope": "17O", "quadrupole_coupling_size_MHz": 0.498, "highest_NQR_line_MHz": 0.148}, "O2": {"Vzz_1e21_V_per_m2": 4.99, "asymmetry": 0.19, "isotope": "17O", "quadrupole_coupling_size_MHz": 3.09, "highest_NQR_line_MHz": 0.921}, "O3": {"Vzz_1e21_V_per_m2": 5.04, "asymmetry": 0.29, "isotope": "17O", "quadrupole_coupling_size_MHz": 3.12, "highest_NQR_line_MHz": 0.921}}}, "ground_state": {"method": "r²SCAN", "program": "dft", "energy_above_hull_meV_per_atom": 0, "magnetic_order": "none"}, "notes_on_the_results": {"notes": ["Where the asymmetry is near 1, Vzz's sign and axis say little.", "The remaining notes are on the crystal's structure and ground state.", "The crystal's relaxation began in space group P2_1/c with 32 atoms in the primitive cell, and ended within 0.03 Å of the higher symmetry of space group C2/c."]}, "run_times": {"this_property": ["r²SCAN single point with electric field gradients (16 atoms, 245 k-points): 6 s on 16 vCPUs (AMD EPYC)."]}}